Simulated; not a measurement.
{"step": "Rh(CH3)(PF3)2* → Rh(PF3)2* + CH3*", "face": "Rh(211)", "about": "Part of a network of reactions for the thermal atomic layer deposition of Rh on itself. The slab was cut from the crystal at rev-vdW-DF2's lattice (a = 3.811 Å), and is 8.4 Å thick, with its lowest 50% of atoms held. It has (111) terraces three atoms wide, between (100) steps. In rev-vdW-DF2's tests of this slab with Cl, CO and an adatom, a finer k-mesh than the energies' moved an energy of adsorption by up to 0.02 eV (1.3%), a wider cell (where the site was the same) by 0.006 eV (0.4%), and more held layers by 0.03 eV (1.7%), where the percentages are of those energies' mean size. The clean slab has no moment in rev-vdW-DF2, but r²SCAN+rVV10 has a magnetic state that is 2 meV an atom lower, which isn't used.", "method": "Plane-wave PAW DFT in our DFT code. rev-vdW-DF2 made the structures and vibrations, from starts that learned potentials proposed, and r²SCAN+rVV10, optB88-vdW and RPBE are single points on those structures. optB88-vdW is close kin to rev-vdW-DF2, so their agreement shows little, and RPBE has no dispersion, so it binds large fragments too weakly. A star marks what is adsorbed. Each fragment is alone in its cell on a clean face, where a film that grows is crowded and rough. Energies are electronic, with no zero-point energy unless they say so. The slab is Rh120, with its lowest 60 atoms held, in a cell of 1.78 nm² by 25 Å, with a dipole correction. Its k-mesh is 2×2 shifted for structures and 2×2 shifted for energies, which are extrapolated from a Gaussian smearing of 0.2 eV. Each energy had a search for lower electronic states. rev-vdW-DF2's also tested for a magnet, and the other methods have spin only where it found one. Wavenumbers are with the slab held still, so by the reduced mass the stretch of a bond to one of its atoms is too low, by up to about half where that atom is much the lighter. Reactants and products are each at their lowest found, and apart, from runs that aren't among those timed here. Atoms count as bonded within 1.22 times the sum of their covalent radii plus 0.1 Å, and hollows of different stacking aren't told apart.", "search": "The learned potential PET-MAD began 18 scans and 40 guesses with the bonds half made, and refined the lowest, which it also tried at 24 other places. Another learned potential climbed from 32 copies of the lowest tops. DFT tried 3 of the lowest paths, and a lower one may exist. Moves between sites and conformers are taken to be faster than the step. One calculator jumped between all these structures, which is the likely cause of any warning on its trajectory's energy.", "known_errors": ["Against 15 barriers of small molecules on Ru, Rh, Ir and NiAl, derived from measurements (three are those of functionals that match molecular beams, one of them RPBE), the mean absolute error was 0.41 eV (46% of the mean size) in rev-vdW-DF2, 0.50 (55%) in r²SCAN+rVV10, 0.35 (39%) in optB88-vdW and 0.16 (18%) in RPBE. On average rev-vdW-DF2 put the 7 from the gas 0.56 eV (77%) too low, the 5 splittings on the surface 0.29 eV (31%) too low and the 3 recombinations 0.28 eV (22%) too high. In rev-vdW-DF2, 29 differences between them of over 0.2 eV (0.87 on average) were 58% off, and 86% had the right sign. So rev-vdW-DF2 missed our pass mark (0.2 eV and 25%, with differences under 50% off and 85% right in sign). RPBE met it. Trends between faces are barely tested. No measured case had a halogen, a precursor or a large ligand, or was on Mo or a silicide.", "In all 26 whole reactions that were checked against tabulated enthalpies (of metal halides, carbonyls and RuO₄), all four methods put the way from the gaseous precursor to the film too far uphill, by a mean 1.6 to 1.9 eV a molecule (47% to 57% of the mean size). Their spread doesn't show this error, and how it's shared among the steps is unknown.", "A random 162 steps were searched again on PET-MAD alone, about three times as hard and from another seed. In rev-vdW-DF2 its top was over 0.1 eV lower (about 14% of a typical barrier) in 24, and that much higher in 11. Only 10 of the lower ones were converged saddles that lead to the products, and those were at most 0.5 eV lower.", "As a test of the program alone, VASP made r²SCAN+rVV10 single points on the same structures for 1099 steps of smaller fragments without spin. Its barriers differed from our DFT code's by a mean 0.004 eV (0.6% of their mean size), and by at most 0.03."], "outcome": "The top is a saddle that was converged on DFT's forces, with a negative curvature along its mode. DFT relaxations from its two sides gave the structures before and after it. Those could stop at 0.05 eV/Å, so either may be a shelf and no true minimum.", "top_above_the_reactants_eV": {"rev-vdW-DF2": 0.07, "r²SCAN+rVV10": 0.08, "optB88-vdW": 0.05, "RPBE": 0.09, "range": "0.04 eV, of values near zero (0.03 eV without RPBE)"}, "reaction_energy_eV": {"rev-vdW-DF2": -0.73, "r²SCAN+rVV10": -0.65, "optB88-vdW": -0.79, "RPBE": -1.03, "range": "0.38 eV, 48% of their mean size (0.14 eV without RPBE)", "signs": "agree"}, "rates": {"about": "By transition-state theory, at kT/h over the highest in free energy of the top and the two sides, with no tunnelling, diffusion or count of equivalent paths. Where two fragments meet, a constant is per site, and is to be multiplied by both coverages. The adsorbate's atoms vibrate harmonically on a rigid slab, with imaginary modes and those under 50 cm⁻¹ raised to that, which understates the entropy of what is loosely bound.", "°C": [200, 300, 400], "forward": {"rev-vdW-DF2_zero_point_change_to_the_top_eV": 0.0, "rev-vdW-DF2_prefactor_over_the_top_at_300_°C_per_s": "7.9e+12", "log10_rate_constant_per_s": {"rev-vdW-DF2": [12.1, 12.3, 12.4], "r²SCAN+rVV10": [12.0, 12.2, 12.4], "optB88-vdW": [12.3, 12.5, 12.6], "RPBE": [11.9, 12.1, 12.3], "range": [0.4, 0.4, 0.3], "range_without_RPBE": [0.3, 0.3, 0.2]}}, "backward": {"rev-vdW-DF2_zero_point_change_to_the_top_eV": -0.04, "rev-vdW-DF2_prefactor_over_the_top_at_300_°C_per_s": "3.3e+12", "log10_rate_constant_per_s": {"rev-vdW-DF2": [4.4, 5.9, 6.9], "r²SCAN+rVV10": [5.2, 6.5, 7.4], "optB88-vdW": [3.9, 5.5, 6.6], "RPBE": [0.9, 3.0, 4.5], "range": [4.3, 3.5, 2.9], "range_without_RPBE": [1.3, 1.0, 0.8]}}}, "in_rev-vdW-DF2": {"apart": {"Rh(CH3)(PF3)2*": "Rh to 5 Rh; C to 1 Rh; H to 1 Rh; P to 1 Rh (×2)", "Rh(PF3)2*": "Rh to 5 Rh", "CH3*": "C to 2 Rh; H to 1 Rh"}, "along_the_path": {"before": {"eV_against_the_top_on_the_structures_mesh": -0.07, "parting_Rh1–C2_Å": 2.17, "bonded": "Rh to 5 Rh; C to 1 Rh; H to 1 Rh; P to 1 Rh (×2)"}, "top": {"eV_against_the_top_on_the_structures_mesh": 0.0, "parting_Rh1–C2_Å": 2.3, "bonded": "Rh to 5 Rh; C to 1 Rh; P to 1 Rh (×2)"}, "after": {"eV_against_the_top_on_the_structures_mesh": -0.5, "parting_Rh1–C2_Å": 3.48, "bonded": "Rh to 5 Rh; C to 2 Rh; H to 1 Rh; P to 1 Rh (×2)"}}, "at_the_top": {"bonds_to_the_slab_Å": {"Rh1–Rh(s)": [2.65, 2.65, 2.66, 2.69, 2.71], "C2–Rh(s)": [2.19], "P7–Rh(s)": [2.61], "P11–Rh(s)": [2.26]}, "own_bonds_Å": {"Rh1–C2": 2.3, "Rh1–P7": 2.21, "F6–P7": 1.6, "P7–F8": 1.59, "P7–F9": 1.6, "Rh1–P11": 2.42, "F10–P11": 1.7, "P11–F12": 1.6, "P11–F13": 1.59}, "bader_charge_e": -0.31, "bader_charges_e": {"Rh1": 0.03, "C2": -0.28, "F6": -0.78, "P7": 2.34, "F8": -0.8, "F9": -0.79, "F10": -0.77, "P11": 2.2, "F12": -0.79, "F13": -0.8}, "work_function_eV": {"clean": 5.14, "with_it": 5.38}, "d_band_centre_of_the_bonded_atoms_when_clean_eV": -1.76, "largest_move_of_a_slab_atom_Å": 0.26, "wavenumbers_cm-1": "298i 29 39 46 53 68 96 109 118 126 144 148 176 190 196 213 218 248 296 318 349 371 374 449 479 488 518 652 735 756 776 792 807 1105 1306 1367 2714 2957 3030", "structure_Å": "Rh1 0.00 0.00 0.88; C2 -0.61 -1.96 1.93; H3 -1.59 -2.48 2.10; H4 -0.46 -1.40 2.86; H5 0.20 -2.69 1.79; F6 -0.44 1.08 3.76; P7 -1.11 1.26 2.32; F8 -1.07 2.85 2.34; F9 -2.59 1.02 2.89; F10 3.87 0.33 2.12; P11 2.21 0.37 1.79; F12 2.03 -0.77 2.91; F13 2.05 1.68 2.67; Rh(s) -0.10 1.34 -1.40; Rh(s) 0.45 -1.35 -1.40; Rh(s) 2.31 0.42 -0.47; Rh(s) -2.35 0.92 0.05; Rh(s) -1.76 -1.80 0.07"}}, "notes": ["Whatever has over nine atoms other than H is in a wider cell than the rest. Each energy is taken against its own cell's clean slab."], "run_times": ["a search for a fragment's poses with the learned potential PET-MAD (133 atoms): 1,310 s on 16 vCPUs (Intel Xeon).", "a search for a step's saddles with the learned potential PET-MAD (133 atoms): 3,967 s on 16 vCPUs (Intel Xeon).", "rev-vdW-DF2 search for a saddle and its ends in our DFT code, with the learned potential PET-MAD choosing the steps, 2 runs (133 atoms): 2,526 to 2,699 s each on 16 vCPUs (AMD EPYC, Intel Xeon).", "rev-vdW-DF2 relaxation of a slab in our DFT code (120 atoms): 124 s on 16 vCPUs (AMD EPYC).", "rev-vdW-DF2 single point on a slab in our DFT code, with a search for lower electronic states, 3 runs (120 to 133 atoms): 351 to 678 s each on 16 vCPUs (AMD EPYC, Intel Xeon).", "r²SCAN+rVV10 single point on a slab in our DFT code, with a search for lower electronic states, 2 runs (120 to 133 atoms): 294 to 295 s each on 16 vCPUs (AMD EPYC).", "optB88-vdW single point on a slab in our DFT code, with a search for lower electronic states, 2 runs (120 to 133 atoms): 85 to 126 s each on 16 vCPUs (AMD EPYC).", "RPBE single point on a slab in our DFT code, with a search for lower electronic states, 2 runs (120 to 133 atoms): 163 to 174 s each on 16 vCPUs (Intel Xeon).", "searches for saddles and their ends with a learned potential, and not DFT (133 atoms): 46 s on one shared H100.", "rev-vdW-DF2 force constants of an adsorbate by finite differences in our DFT code, 3 runs (133 atoms): 1,710 to 3,368 s each on 16 vCPUs (AMD EPYC, Intel Xeon)."]}